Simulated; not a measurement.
{"material": "amorphous Sc₀.₈Al₀.₂O₁.₅ on GaN", "family": "amorphous insulators on GaN and silicon carbide", "design": {"channel": "GaN", "host": "Sc", "guest": "Al", "share": 0.2, "nitrogen": 0}, "what": "band alignment of amorphous Sc₀.₈Al₀.₂O₁.₅ on GaN(0001)", "method": "The line-up is the mean of 10 stacks in r²SCAN, and the insulator's edges are the median of 6 vibrating cells in dielectric-dependent PBE0. All were quenched with the learned potential PET-MAD. The channel's edges are HSE06's, with spin–orbit coupling. The code is our DFT code, but for the channel's lattice and spin–orbit shift and the permittivity, which are VASP's. The interfaces are abrupt, with no interlayer. A stack has a gap if r²SCAN gives it over 0.3 eV at its one k-point. The others are averaged in, and the barriers are unsound if they are the majority. VASP is version 6.6.1, in our patched build r9 for the channel, and our patched build r10 for the permittivity. Stacks and cells of the glass are tested by their structures, with limits of our own, and those that fail are left out of the means. A stack fails if no chain of bonds leads through its insulator, if it holds a molecule of N₂, or if it partly crystallised. A cell of the glass fails for either of the last two reasons, and also counts as partly crystallised if neighbouring cations' bond-order vectors q₆ overlap by over 0.5 on average. One with a bond between two anions is also run in r²SCAN on 2×2×2 k-points, and fails unless it has a gap of at least 0.5 eV there. Any that fail several tests are counted under only one. The method's own check against measurements was made without these tests. PET-MAD gives forces in two ways, as the gradient of its energy and by a quicker direct prediction, which needn't agree with it. The glass alone was quenched with the gradient. The stacks, and the glasses in the method's own check against measurements, were quenched with the direct forces. On average, the middles of the stacks' films are 82% as dense as the glass. The optical permittivity is from r²SCAN in VASP.", "check_against_measurements": {"summary": "Barriers for holes were compared with 18 photoemission values from three groups, mostly of simple oxides on GaN. A change of insulator within one group's values was 0.63 eV off, against 1.03 eV for predicting no change, but among the metal oxides alone it was hardly better than predicting no change. Barriers for electrons failed the same check (1.6 eV off, no better than no change), and oxynitrides, the interface's own dipole and the other properties are unchecked.", "properties": {"barrier for holes": {"bar": "missed, with an error in a change of 0.63 eV, where 0.5 was allowed and predicting no change gives 1.03", "least_change_taken_as_resolved": "0.65 eV"}}, "failed": {"barrier for electrons": "an error in a change of 1.63 eV, against a bar of 0.50 and 1.60 for predicting no change"}}, "known_limit": "Against 12 measured cases on GaN and SiC, ten of this method's conduction edges were within about 0.8 eV, as often high as low. MgO's was about 3 eV too low, and that of an oxide of Al and Ti 1.5 eV too high. So a change in the barrier for electrons between insulators was no better than predicting none.", "caveats": ["By our own rule, a cell is partly crystallised if its cations' strongest Bragg peak is over half a perfect crystal's. Glassy ones have 0.15 to 0.4 of it, and some lie between.", "The hybrid's gaps of these glasses can miss those of real films by about 2 eV either way. Silica's is 9.9 eV against a measured 8.9 (Afanas'ev and Stesmans, 2000), and MgO's barriers on GaN are 2.3 eV for holes and 0.1 for electrons, against a measured 1.2 and 2.8 (Supardan and colleagues, 2019)."], "percent_of_stacks_with_a_gap": 100.0, "channel_gap_ev": 3.154, "values": {"electron_barrier_ev": 2.009, "hole_barrier_ev": 0.971, "insulator_gap_ev": 6.134, "density_g_cm3": 3.555, "optical_permittivity": 3.908}, "standard_errors_of_sampling": {"electron_barrier_ev": 0.08, "hole_barrier_ev": 0.082, "insulator_gap_ev": 0.085, "density_g_cm3": 0.033, "optical_permittivity": 0.033}, "tests_of_the_structures": {"stacks": {"calculated": 10, "passed": 10}, "cells_of_the_glass": {"calculated": 6, "passed": 6}}, "definitions": "The barrier for holes is the channel's valence edge less the insulator's, and that for electrons is the insulator's conduction edge less the channel's. By our own rule, the glass's valence edge passes over one filled level for every 20 anions, which in oxides usually puts it 0.2 to 0.7 eV under the highest, and with nitrogen can put it further. Its conduction edge passes over up to as many empty levels that are spread over fewer than ten atoms.", "run_times": ["r²SCAN and HSE06 on the channel's crystal in our DFT code (4 atoms): 11 s on 16 vCPUs (Intel Xeon).", "melt and quench of the insulator on the channel with PET-MAD, 10 runs (292 atoms): 612 to 1,667 s each on 16 vCPUs (AMD EPYC, Intel Xeon).", "r²SCAN relaxation of the stack in our DFT code, 10 runs (382 atoms): 312 to 623 s each on 16 vCPUs (AMD EPYC, Intel Xeon).", "melt, quench and vibrations of the glass with PET-MAD, on its energy's gradient, 6 runs (110 atoms): 2,398 to 2,670 s each on 4 vCPUs (Intel Xeon).", "r²SCAN relaxation of the glass in our DFT code, 6 runs (110 atoms): 68 to 309 s each on 16 vCPUs (AMD EPYC, Intel Xeon).", "levels of the glass in our DFT code, once with HSE06 and twice with dielectric-dependent PBE0, 6 runs (110 atoms): 219 to 771 s each on 16 vCPUs (AMD EPYC, Intel Xeon)."]}